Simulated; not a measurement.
{"formula": "Nb12RuSn3", "space_group": "Pmmm", "property": "Mössbauer parameters", "of": {"nucleus": "119Sn"}, "method": {"name": "r²SCAN", "program": "dft", "known_error": "In our tests its isomer shifts missed 27 measured ones by 0.12 mm/s on average, and its splittings were typically a quarter off, and too large for tin(II)."}, "notes": ["The parameters are for atoms at rest. Velocities are for the γ ray of 23.87 keV. The splitting has the sign of eQVzz, for the excited level's tabulated quadrupole moment Q of −132 mb (Stone, IAEA, INDC(NDS)-0833, 2021). A site's number counts its element's sites in the structure's order.", "The isomer shift is against CaSnO₃ or SnO₂, from the density at the nucleus by a straight line that is fitted to the measured shifts of 27 sites. How well it ranks similar crystals hasn't been tested.", "Spin–orbit coupling is left out, which can move the gradients at and beside Sn. In our tests it moved some heavy elements' by next to nothing, and Bi's in Bi₂Se₃ by over half."], "structure": {"cell": {"a": 5.252, "b": 5.255, "c": 10.556}, "sites": [["Nb", "2m", 0, 0.2572, 0], ["Nb", "2n", 0, 0.2435, 0.5], ["Nb", "2s", 0.5, 0, 0.1159], ["Nb", "2s", 0.5, 0, 0.37], ["Nb", "4x", 0.2559, 0.5, 0.2413], ["Ru", "1f", 0.5, 0.5, 0], ["Sn", "1h", 0.5, 0.5, 0.5], ["Sn", "2q", 0, 0, 0.2505]], "relaxed_in": "r²SCAN", "starting_structure": "a calculated one from the Alexandria database"}, "values": {"sites": {"Sn1": {"isomer_shift_mm_per_s": 1.4, "quadrupole_splitting_mm_per_s": -0.27, "Vzz_1e21_V_per_m2": 3.31, "asymmetry": 0.05, "Vzz_axis": "along c"}, "Sn2": {"isomer_shift_mm_per_s": 1.43, "quadrupole_splitting_mm_per_s": -0.01, "Vzz_1e21_V_per_m2": 0.169, "asymmetry": 0.22, "Vzz_axis": "along c"}}, "mean_isomer_shift_mm_per_s": 1.42}, "ground_state": {"method": "r²SCAN", "program": "dft", "energy_above_hull_meV_per_atom": 4, "magnetic_order": "none"}, "notes_on_the_results": {"notes": ["By Löwdin's projections, Sn1's valence shell holds 1.20 s and 3.02 p electrons, of which the p orbital along the axis of Vzz holds 0.99 electrons, and the two across it 1.01 each on average; Sn2's valence shell holds 1.19 s and 2.99 p electrons, of which the p orbital along the axis of Vzz holds 0.99 electrons, and the two across it 1.00 each on average. These counts move charge from anions to cations, so they compare only between sites with like neighbours, and to about 0.03 electron. In our tests an imbalance of under 0.2 electron followed the gradient poorly. In a few test crystals an s electron was worth about +3.6 mm/s of shift, and a p electron −0.4."]}, "run_times": {"this_property": ["r²SCAN single point with electric field gradients, 2 runs (16 atoms): 16 s (294 k-points) and 24 s (648 k-points) on 16 vCPUs (AMD EPYC).", "r²SCAN single point (16 atoms, 294 k-points): 20 s on 16 vCPUs (AMD EPYC).", "Together these used 16 vCPU-minutes."]}}